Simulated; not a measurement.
{"material": "Fm-3m Co(111) on P6₃/mmc Zr(0001)", "family": "joints between two conductors", "design": {"substrate": "Zr", "film": "Co Fm-3m", "fit": 1}, "method": "One abrupt interface between two stoichiometric slabs in vacuum, at 0 K, with the film strained to the substrate. Indices are on the axes of each space group's standard setting. Each crystal was relaxed beforehand in r²SCAN+rVV10 in VASP. The learned potential PET-MAD ranked its faces and endings, and with D3 chose the arrangement, and but for magnetic metals and some other magnets set the film's thinning and inner displacements and each slab's far face, which DFT holds as they are. r²SCAN+rVV10 in our DFT code (PAW, 480 eV, dipole correction) relaxed up to 6 Å on each side of the interface, and the same atoms of each slab alone, for up to three pairs of endings. The values are those of the pair with the highest work of separation less the cost of its two cuts, which is the potential's less what the bare slabs gain in DFT.", "check_against_measurements": {"summary": "The works were compared with published values for 30 pairs. The 6 pairs of solid elements, whose values rest on estimated surface energies, were 0.27 J/m² off (root mean square), but the 24 of a metal on a carbide, nitride or boride, mostly measured as liquid drops and then raised by 28% (the median by which the solid metals' calculated surface energies exceed their liquids' measured surface tensions), were 1.3 J/m² too high on average, and their differences hardly beat predicting none (1.15 against 1.26 J/m²). The work functions of 41 faces, nearly all of elements, were 0.31 eV off, and 0.11 eV too low on average. Works between other compounds, and the distance, are unchecked. About a fifth of the library was added after this comparison: most of its magnets, ordered alloys and semimetals, every crystal of over 24 atoms, and those with Pr, Nd or a noble gas.", "properties": {"work of separation": {"bar": "missed, with an error in a change of 1.18 J/m², against a bar of 0.45 and 1.44 for predicting no change", "least_change_taken_as_resolved": "1.45 J/m²"}, "contact potential": {"bar": "missed, with an error in a change of 0.41 eV, against a bar of 0.30 and 0.82 for predicting no change", "least_change_taken_as_resolved": "0.45 eV"}}}, "warnings": ["Nothing tests how far the two crystals would react in time, or whether this interface could be grown. Other faces, endings or oxygen contents can give very different values."], "substrate": {"formula": "Zr", "space_group": "P6_3/mmc", "lattice_lengths_A": [3.236, 3.236, 5.14], "face": "(0001)", "cells_in_the_ending": 1, "outer_planes_before_relaxing": "Zr, Zr at 2.6 Å", "bare_work_function_eV": 4.39}, "film": {"formula": "Co", "space_group": "Fm-3m", "lattice_lengths_A": [3.502, 3.502, 3.502], "face": "(111)", "cells_in_the_ending": 1, "outer_planes_before_relaxing": "Co, Co at 2.0 Å", "note": "The lattice lengths are the unstrained crystal's, and the bare levels the strained film's.", "bare_work_function_eV": 5.26}, "fit": "7 cells of Co(111) on 4 of Zr(0001), with [3-1-2] along [11-20], in 36.3 Å² and 62 atoms; the film is strained by −1.2% and −1.2% in the plane and +1.3% along its normal", "values": {"work_of_separation_J_per_m2": 4.57, "shortest_distance_across_A": 2.49, "contact_potential_eV": 0.87}, "standard_errors": {}, "definitions": {"work_of_separation_J_per_m2": "The energy to part the interface into two relaxed slabs, with the film still strained.", "shortest_distance_across_A": "The shortest distance between an atom of the substrate and one of the film.", "contact_potential_eV": "The film's work function less the substrate's, on the bare faces that join."}, "search": ["the learned potential PET-MAD, with D3's dispersion, relaxed 32 placings, and has a work of separation of 5.36 J/m² for this one", "Zr ends, before relaxing and in one cell of its face, in Zr, Zr at 2.6 Å", "the potential has no spin, and was given Ni in place of Co", "in the search, ferromagnetic Co kept its bulk's structure throughout"], "other_endings": [], "bonding": "shortest distance across 2.49 Å (Co–Zr, the film's atom first); contacts within 1.17 times their covalent radii and 0.7 Å of both atoms' shortest: Co–Zr 33.1 per nm² at 2.49–2.96 Å", "structure": {"cell_A": [[6.473, 0.0, 0.0], [-3.236, 5.605, 0.0], [0.0, 0.0, 35.84]], "symbols": "Zr Zr Zr Zr Zr Zr Zr Zr Zr Zr Zr Zr Zr Zr Zr Zr Zr Zr Zr Zr Co Co Co Co Co Co Co Co Co Co Co Co Co Co Co Co Co Co Co Co Co Co Co Co Co Co Co Co Co Co Co Co Co Co Co Co Co Co Co Co Co Co", "substrate_atoms": 20, "positions_from_the_learned_potential_A": [[1.61, 0.93, 6.62], [0.0, 1.87, 9.05], [1.62, 0.93, 11.65], [0.0, 1.86, 14.21], [1.62, 0.84, 16.76], [-0.01, 3.74, 6.62], [-1.62, 4.67, 9.05], [-0.0, 3.74, 11.65], [-1.61, 4.64, 14.21], [0.06, 3.76, 16.78], [4.84, 0.93, 6.62], [3.24, 1.87, 9.05], [4.85, 0.93, 11.65], [3.22, 1.86, 14.21], [4.78, 0.97, 16.76], [3.22, 3.74, 6.62], [1.62, 4.67, 9.05], [3.24, 3.74, 11.65], [1.63, 4.68, 14.21], [3.22, 3.72, 16.8], [3.18, 3.66, 29.22], [-1.9, 3.4, 27.17], [-2.37, 4.73, 25.12], [3.18, 3.66, 23.07], [-1.9, 3.4, 21.02], [-2.37, 4.73, 18.97], [0.87, 2.86, 29.22], [2.26, 2.59, 27.17], [1.79, 3.93, 25.12], [0.87, 2.86, 23.07], [2.26, 2.59, 21.02], [1.79, 3.93, 18.97], [2.72, 1.26, 29.22], [4.11, 0.99, 27.17], [3.64, 2.33, 25.12], [2.72, 1.26, 23.07], [4.11, 0.99, 21.02], [3.64, 2.33, 18.97], [5.03, 2.06, 29.22], [-0.05, 1.79, 27.17], [-0.52, 3.13, 25.12], [5.03, 2.06, 23.07], [-0.05, 1.79, 21.02], [-0.52, 3.13, 18.97], [0.41, 0.46, 29.22], [1.79, 0.19, 27.17], [1.33, 1.53, 25.12], [0.41, 0.46, 23.07], [1.79, 0.19, 21.02], [1.33, 1.53, 18.97], [-0.98, 4.46, 29.22], [0.41, 4.2, 27.17], [-0.05, 5.53, 25.12], [-0.98, 4.46, 23.07], [0.41, 4.2, 21.02], [-0.05, 5.53, 18.97], [1.33, 5.26, 29.22], [2.72, 5.0, 27.17], [5.49, 0.73, 25.12], [1.33, 5.26, 23.07], [2.72, 5.0, 21.02], [5.49, 0.73, 18.97]], "relaxed_positions_A": [[1.61, 0.93, 6.62], [0.0, 1.87, 9.05], [1.62, 0.93, 11.65], [-0.01, 1.86, 14.21], [1.64, 0.92, 16.74], [-0.01, 3.74, 6.62], [-1.62, 4.67, 9.05], [0.0, 3.74, 11.65], [-1.62, 4.67, 14.2], [-0.0, 3.76, 16.73], [4.84, 0.93, 6.62], [3.24, 1.87, 9.05], [4.85, 0.93, 11.65], [3.23, 1.86, 14.2], [4.83, 0.92, 16.74], [3.22, 3.74, 6.62], [1.62, 4.67, 9.05], [3.24, 3.74, 11.65], [1.61, 4.67, 14.2], [3.24, 3.73, 16.69], [3.18, 3.66, 29.21], [-1.9, 3.39, 27.16], [-2.36, 4.72, 25.11], [3.18, 3.66, 23.09], [-1.92, 3.4, 21.05], [-2.33, 4.75, 18.99], [0.87, 2.86, 29.21], [2.26, 2.59, 27.16], [1.8, 3.92, 25.11], [0.87, 2.86, 23.09], [2.27, 2.61, 21.06], [1.77, 3.95, 18.98], [2.72, 1.25, 29.21], [4.11, 0.99, 27.16], [3.65, 2.32, 25.11], [2.72, 1.26, 23.08], [4.1, 0.99, 21.03], [3.63, 2.3, 18.99], [5.03, 2.05, 29.21], [-0.05, 1.79, 27.16], [-0.51, 3.12, 25.11], [5.03, 2.06, 23.09], [-0.06, 1.79, 21.12], [-0.57, 3.08, 19.08], [0.41, 0.45, 29.21], [1.8, 0.19, 27.16], [1.34, 1.52, 25.11], [0.41, 0.45, 23.09], [1.8, 0.19, 21.04], [1.31, 1.59, 19.12], [-0.98, 4.46, 29.21], [0.41, 4.19, 27.16], [-0.05, 5.52, 25.11], [-0.97, 4.46, 23.07], [0.41, 4.2, 21.02], [-0.05, 5.54, 19.0], [1.34, 5.26, 29.21], [2.72, 4.99, 27.16], [5.5, 0.72, 25.11], [1.33, 5.26, 23.07], [2.72, 4.98, 21.06], [5.55, 0.71, 19.12]], "largest_force_eV_per_A": 0.035}, "run_times": ["structure search with the learned potential PET-MAD and D3 (62 atoms): 71 s on 16 vCPUs (AMD EPYC).", "r²SCAN+rVV10 relaxation of a slab in our DFT code, 3 runs (20 to 62 atoms): 23 to 1,626 s each on 16 vCPUs (AMD EPYC, Intel Xeon).", "r²SCAN+rVV10 single point of a slab in our DFT code, 3 runs (20 to 62 atoms): 10 to 1,133 s each on 16 vCPUs (AMD EPYC)."]}